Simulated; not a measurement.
{"formula": "AgInTeS", "space_group": "Cc", "property": "infrared spectrum", "method": {"name": "r²SCAN+rVV10, from the harmonic vibrations at Γ and the Born charges, with the response to a field in r²SCAN", "program": "dft", "known_error": "In our tests of r²SCAN on 200 measured infrared and Raman lines of 41 crystals, half of the frequencies were within 1.6% and nine in ten within 7%, soft ones worst, but no intensity was compared with a measurement."}, "notes": ["By symmetry, the optical modes are 10A′ + 11A″, seen in both Raman and infrared spectra.", "Only a few kinds of bond are examined in naming a mode's motion, so it may also stretch others.", "The lines are at their harmonic, transverse frequencies. Stability away from Γ wasn't calculated. Intensities are areas, averaged over directions and for a mole of the formula as it's written. A relative one has the largest as 100. Brackets give the direction of the field that is absorbed. Only the main shares of the kinetic energy are given.", "The values leave out spin–orbit coupling.", "The remaining notes are on the crystal's structure and ground state.", "r²SCAN+rVV10 puts Cu's and Ag's filled d levels too high, so such a compound's gap is typically 0.6 to 1.1 eV too narrow, and can close."], "structure": {"cell": {"a": 8.691, "b": 8.729, "c": 7.32, "beta": 124.99}, "sites": [["Ag", "4a", 0, 0.1568, 0], ["In", "4a", 0.0345, 0.3861, 0.5001], ["Te", "4a", 0.1433, 0.1172, 0.7469], ["S", "4a", 0.1464, 0.3856, 0.2531]], "relaxed_in": "r²SCAN+rVV10", "starting_structure": "a calculated one from the Open Quantum Materials Database"}, "values": {"infrared_active_lines": 21, "strongest_line_cm-1": 300, "its_intensity_km_per_mol": 258, "total_intensity_km_per_mol": 906, "highest_polar_longitudinal_frequency_cm-1": 325, "lines": [{"frequency_cm-1": 27, "symmetry": "A″ (∥ b)", "relative_intensity": 0, "raman_active": true, "kinetic_energy": "Ag 63%, Te 23%"}, {"frequency_cm-1": 31, "symmetry": "A′ (⊥ b)", "relative_intensity": 0, "raman_active": true, "kinetic_energy": "Ag 65%, Te 19%"}, {"frequency_cm-1": 49, "symmetry": "A′ (⊥ b)", "relative_intensity": 0, "raman_active": true, "kinetic_energy": "Ag 54%, In 27%"}, {"frequency_cm-1": 53, "symmetry": "A″ (∥ b)", "relative_intensity": 0, "raman_active": true, "kinetic_energy": "Ag 55%, In 25%, Te 16%"}, {"frequency_cm-1": 60, "symmetry": "A′ (⊥ b)", "relative_intensity": 0, "raman_active": true, "kinetic_energy": "In 59%, Ag 19%"}, {"frequency_cm-1": 63, "symmetry": "A″ (∥ b)", "relative_intensity": 0, "raman_active": true, "kinetic_energy": "In 42%, Ag 33%, Te 20%"}, {"frequency_cm-1": 99, "symmetry": "A″ (∥ b)", "relative_intensity": 2, "raman_active": true, "kinetic_energy": "Ag 54%, Te 24%, In 22%"}, {"frequency_cm-1": 104, "symmetry": "A′ (⊥ b)", "relative_intensity": 3, "raman_active": true, "kinetic_energy": "Ag 56%, In 22%, Te 20%"}, {"frequency_cm-1": 121, "symmetry": "A′ (⊥ b)", "relative_intensity": 12, "raman_active": true, "kinetic_energy": "Te 61%, Ag 34%"}, {"frequency_cm-1": 129, "symmetry": "A″ (∥ b)", "relative_intensity": 4, "raman_active": true, "kinetic_energy": "Te 69%, Ag 27%"}, {"frequency_cm-1": 137, "symmetry": "A″ (∥ b)", "relative_intensity": 0, "raman_active": true, "kinetic_energy": "In 57%, Ag 34%"}, {"frequency_cm-1": 156, "symmetry": "A′ (⊥ b)", "relative_intensity": 8, "raman_active": true, "kinetic_energy": "Te 52%, In 42%"}, {"frequency_cm-1": 161, "symmetry": "A″ (∥ b)", "relative_intensity": 7, "raman_active": true, "kinetic_energy": "Te 67%, In 31%"}, {"frequency_cm-1": 170, "symmetry": "A′ (⊥ b)", "relative_intensity": 40, "raman_active": true, "kinetic_energy": "Te 52%, In 45%"}, {"frequency_cm-1": 173, "symmetry": "A″ (∥ b)", "relative_intensity": 12, "raman_active": true, "kinetic_energy": "In 57%, Te 42%"}, {"frequency_cm-1": 224, "symmetry": "A″ (∥ b)", "relative_intensity": 22, "raman_active": true, "kinetic_energy": "S 94%", "motion": "stretches Ag–S"}, {"frequency_cm-1": 228, "symmetry": "A′ (⊥ b)", "relative_intensity": 28, "raman_active": true, "kinetic_energy": "S 82%", "motion": "stretches Ag–S"}, {"frequency_cm-1": 262, "symmetry": "A′ (⊥ b)", "relative_intensity": 46, "raman_active": true, "kinetic_energy": "S 86%", "motion": "stretches In–S and Ag–S"}, {"frequency_cm-1": 281, "symmetry": "A″ (∥ b)", "relative_intensity": 43, "raman_active": true, "kinetic_energy": "S 83%, In 15%", "motion": "stretches In–S and Ag–S"}, {"frequency_cm-1": 300, "symmetry": "A′ (⊥ b)", "relative_intensity": 100, "raman_active": true, "kinetic_energy": "S 85%", "motion": "stretches In–S"}, {"frequency_cm-1": 302, "symmetry": "A″ (∥ b)", "relative_intensity": 24, "raman_active": true, "kinetic_energy": "S 93%", "motion": "stretches In–S"}]}, "ground_state": {"method": "r²SCAN+rVV10", "program": "dft", "energy_above_hull_meV_per_atom": 34, "magnetic_order": "none"}, "notes_on_the_results": {"notes": ["The Born charges, as means over directions and each element's atoms, are 1.16 for Ag, 2.89 for In, −1.61 for Te and −2.44 for S. A line's dipole needn't follow from the mean Born charges, since their principal values run from −2.30 to −1.05 for Te and from −3.39 to −1.76 for S."]}, "run_times": {"this_property": ["r²SCAN+rVV10 finite-difference Γ-point phonons with their ground state (8 atoms, 180 k-points): 2.7 min on 16 vCPUs (AMD EPYC).", "r²SCAN DFPT permittivity and Born charges with their ground state (8 atoms, 180 k-points, further k-points of its own for the field's response): 2.2 min on 16 vCPUs (AMD EPYC).", "Together these used 78 vCPU-minutes."]}}